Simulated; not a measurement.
{"material": "amorphous Nb₄₅Ta₃₃Hf₂₂ oxide", "nominal_atomic_percent": {"Hf": 6.49, "Nb": 13.27, "O": 70.5, "Ta": 9.73}, "how_its_cells_were_made": "The learned potential PET-MAD-S 1.6 cooled 6 melts of about 100 atoms (starting temperature 4200 to 4500 K) at 91 to 99 K/ps, with its pressure corrected to DFT's, to 45% of their starting temperature, and then to 300 K in a few ps. VASP, in r²SCAN+rVV10 without spin, then relaxed each glass's atoms and volume at 0 K. Springs kept the hot anions from pairing. So fast a quench leaves more disorder than a real glass has, and the composition may really crystallise or unmix.", "cells": 6, "density": {"method": "The volume that VASP's r²SCAN+rVV10 gave after the learned potential's quench.", "known_error": "It was 4% from the measured density (root mean square) in 45 oxide glasses and dense films.", "g_per_cm3": 6.08}, "thermal_conductivity": {"method": "Calculated by the harmonic theory of Allen and Feldman, in r²SCAN+rVV10 without spin, by our plane-wave PAW DFT code. That relaxed each cell's atoms again at its volume, to 0.003 eV/Å, and found its force constants by perturbation theory, at 500 eV and Γ. They were interpolated to 4×4×4 wavevectors, with the long-ranged forces of the Born charges. A mode's diffusivity sums its couplings to the others by the heat flux, and we gave that sum's delta function a Gaussian's standard deviation of 1.1 to 1.2 meV, which is four spacings of the lower half of the modes. The modes have Bose–Einstein statistics, and the structure is frozen at every temperature. Anharmonicity, the long free paths of sound waves, any electrons' heat and a film's interfaces are left out.", "known_error": "It usually reads low, and it failed its check on films. For about 55 bulk oxide glasses at room temperature, it gave a median 0.8 of the measured value, and 0.65 to 1.1 for eight in ten. About a quarter of those were measured as diffusivities, which we multiplied by our own heat capacities. For 19 oxide and nitride films the median was 0.8 too, but that range was 0.5 to 1.6, and it predicted the changes between one laboratory's films no better than assuming none. In–Zn and In–Ga–Zn oxides read 0.45 to 0.75, and no oxide of Hf or Zr could be checked. Other temperatures are nearly unchecked, and the cold values can be much lower still, as Si₃N₄'s was at 100 K.", "numerical_tests": "In tests on three to fourteen oxide cells each, other k-points, a higher cutoff or HSE06 moved the value at 300 K by under 2%. Twice the atoms moved Al₂O₃'s by 2%, and SiO₂'s by −1 ± 8%. VASP's force constants, with our own sum, agreed within 3% in two cells.", "cautions": ["Some of these results are doubtful; see the notes after them."], "at_300_k_w_per_m_k": 0.656, "its_standard_error_over_the_cells": 0.01, "by_cell_at_300_k_w_per_m_k": {"1": 0.629, "2": 0.703, "3": 0.691, "4": 0.647, "5": 0.65, "6": 0.615}, "thermal_diffusivity_at_300_k_mm2_per_s": 0.308, "by_temperature_w_per_m_k": {"100 K": 0.341, "150 K": 0.458, "200 K": 0.544, "250 K": 0.608, "300 K": 0.656, "400 K": 0.719, "500 K": 0.756, "600 K": 0.779}, "notes_on_the_results": {"cautions": ["In cell 6, some interpolated modes away from Γ are imaginary, and are left out."]}}, "minimum_thermal_conductivity": {"method": "Cahill and Pohl's formula, for comparison, with the speeds of sound from Voigt's averages of VASP's r²SCAN+rVV10 elastic constants. For those a learned potential proposed how the ions follow a strain.", "known_error": "For about 75 oxides and nitrides, the value at 300 K was a median 1.0 times the measured one, and 0.7 to 1.6 for eight in ten. Such cells' Young's moduli average about a fifth under the measured ones, so the speeds are probably a tenth low.", "longitudinal_and_transverse_speeds_km_per_s": [4.17, 2.31], "at_300_k_w_per_m_k": 0.77, "at_high_temperature_w_per_m_k": 0.83}, "thermodynamics": {"method": "Our harmonic sums over the same r²SCAN+rVV10 modes of our DFT code, at constant volume.", "known_error": "They weren't checked against measurements. They leave out anharmonicity, expansion, the glass transition and the configurational entropy.", "heat_capacity_j_per_g_k": {"100 K": 0.15, "150 K": 0.222, "200 K": 0.277, "250 K": 0.319, "300 K": 0.351, "400 K": 0.392, "500 K": 0.417, "600 K": 0.432}, "vibrational_entropy_at_300_k_j_per_k_and_mole_of_atoms": 20.2, "zero_point_energy_mev_per_atom": 71.0}, "vibrations": {"method": "Our sums over the same harmonic r²SCAN+rVV10 modes and Allen–Feldman diffusivities of our DFT code, with the cells pooled. A participation ratio is 1 where all atoms share a mode's energy equally.", "known_error": "They weren't checked against measurements. In four cells of various glasses, VASP's wavenumbers agreed within about 5 cm⁻¹ (root mean square). So small a cell describes the lowest band poorly, and overstates a localised mode's participation ratio.", "columns": ["per cent of the modes", "their mean diffusivity in mm²/s", "per cent of the conductivity at 300 K", "their mean participation ratio at Γ", "per cent of the infrared intensity at Γ, by the Born charges of every cell"], "by_wavenumber_per_cm": {"0 to 100": [10.6, 0.522, 23.9, 0.24, 0.7], "100 to 200": [17.7, 0.329, 24.4, 0.37, 5.1], "200 to 300": [16.8, 0.288, 18.9, 0.4, 13.3], "300 to 400": [13.4, 0.254, 11.9, 0.35, 13.3], "400 to 500": [12.7, 0.2, 7.7, 0.27, 14.1], "500 to 600": [8.1, 0.212, 4.4, 0.2, 17.9], "600 to 700": [8.5, 0.246, 4.4, 0.23, 21.8], "700 to 800": [3.9, 0.25, 1.6, 0.21, 8.5], "800 to 900": [4.9, 0.356, 2.2, 0.22, 3.7], "900 to 1000": [3.3, 0.176, 0.6, 0.13, 1.5], "1000 to 1100": [0.1, 0.009, 0.0, 0.04, 0.0]}}, "dielectric_response": {"method": "Perturbation theory in r²SCAN+rVV10 by our DFT code, on a shifted 2×2×2 mesh, with the ions' part from the harmonic modes at Γ. One soft mode can dominate that part in a cell, so these are medians over every cell.", "known_error": "These weren't themselves checked against measurements. In 356 oxide cells both constants were a median 2% above those of a method in VASP, whose static constant erred by about 25% against measured oxides. That one was 1.6 to 1.8 times too high for five of nine films with much La or Zr, and only 0.4 to 0.6 of the four highest measured constants, those of Nb₂O₅, SrTa₂O₆, LaLuO₃ and a bismuth borate.", "electronic_dielectric_constant": 4.23, "static_dielectric_constant": 20.2, "mean_born_charges_e": {"Hf": 5.39, "Nb": 5.96, "O": -2.47, "Ta": 6.22}}, "run_times": ["r²SCAN+rVV10 relaxation, perturbation theory with a field and Allen–Feldman sums in our DFT code, 6 runs (98 to 102 atoms): 676 to 801 s each on 16 vCPUs (AMD EPYC)."]}